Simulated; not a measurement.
{"formula": "TeO2F2", "space_group": "P4/mmm", "property": "phonon spectrum", "method": {"name": "harmonic phonons by finite displacements in r²SCAN+rVV10", "program": "Our DFT code for the forces and phonopy 4.13 for the interpolation, with our own scripts for the force constants and sums", "known_error": "In our tests of r²SCAN, 11 of 136 crystals with a measured structure had an imaginary mode, and in 7 crystals whose lowest mode was at 20i to 73i cm⁻¹, VASP's lay within 9 cm⁻¹ of it."}, "notes": ["The force constants are from frozen waves at 10 distinct wavevectors, on a superlattice that is at least 14 Å across.", "The LO–TO splitting is from Born charges and ε∞ found by perturbation theory in our DFT code with r²SCAN.", "The optical frequencies at Γ are without the shift of the longitudinal modes.", "The zone's boundary is listed only where a wave doubles the cell.", "The dispersion's lines are in the reciprocal axes of the conventional cell, and run from Γ up to the wave that doubles the primitive cell. A point with * is interpolated, which is least sure for the lowest branches, and can make a real mode imaginary. At ζ = 0 the longitudinal modes have their shift for that direction.", "A negative frequency is an imaginary one.", "The values leave out spin–orbit coupling."], "caution": "Some of these results are doubtful; see the notes after them.", "structure": {"cell": {"a": 3.734, "c": 6.434}, "sites": [["Te", "1a", 0, 0, 0], ["O", "2f", 0, 0.5, 0], ["F", "2g", 0, 0, 0.2862]], "relaxed_in": "r²SCAN+rVV10", "starting_structure": "a calculated one from the Open Quantum Materials Database"}, "values": {"has_imaginary_modes": true, "most_imaginary_frequency_cm-1": -216, "most_imaginary_at": "A", "highest_frequency_cm-1": 1023, "optical_frequencies_at_gamma_cm-1": [166, 193, 193, 216, 216, 224, 224, 300, 657, 709, 880, 880], "highest_longitudinal_frequency_at_gamma_cm-1": 1017, "frequencies_at_zone_boundary_cm-1": {"A": [-216, -113, -113, 184, 215, 215, 317, 317, 376, 405, 405, 624, 705, 725, 1016], "M": [-216, -113, -113, 178, 216, 216, 317, 317, 377, 405, 405, 636, 696, 725, 1020], "X": [-113, 93, 95, 207, 216, 223, 228, 232, 250, 320, 428, 641, 701, 895, 982], "R": [-113, 94, 100, 207, 216, 224, 228, 232, 256, 322, 426, 627, 715, 895, 972], "Z": [-9, -9, 38, 166, 193, 193, 216, 216, 225, 225, 321, 652, 744, 880, 880]}, "dispersion_cm-1": {"(ζ, 0, 0)": {"ζ = 0": [0, 0, 0, 166, 193, 196, 216, 224, 224, 300, 322, 657, 709, 880, 1017], "ζ = 1/8*": [-16, 41, 105, 142, 198, 198, 218, 224, 236, 303, 334, 654, 708, 882, 1013], "ζ = 1/4*": [-55, 72, 104, 181, 205, 208, 220, 223, 249, 310, 368, 648, 706, 887, 1002], "ζ = 3/8*": [-98, 89, 92, 205, 216, 223, 223, 224, 252, 317, 409, 643, 702, 893, 989], "ζ = 1/2": [-113, 93, 95, 207, 216, 223, 228, 232, 250, 320, 428, 641, 701, 895, 982]}, "(ζ, ζ, 0)": {"ζ = 0": [0, 0, 0, 166, 193, 196, 216, 224, 224, 300, 322, 657, 709, 880, 1017], "ζ = 1/8*": [-20, 94, 120, 125, 173, 212, 222, 234, 253, 305, 338, 652, 707, 866, 1022], "ζ = 1/4": [-55, -47, 23, 180, 187, 187, 286, 287, 305, 311, 371, 644, 701, 822, 1021], "ζ = 3/8*": [-179, -97, -97, 176, 205, 210, 309, 315, 349, 377, 397, 638, 697, 761, 1020], "ζ = 1/2": [-216, -113, -113, 178, 216, 216, 317, 317, 377, 405, 405, 636, 696, 725, 1020]}, "(0, 0, ζ)": {"ζ = 0": [0, 0, 0, 166, 193, 193, 216, 216, 224, 224, 320, 657, 742, 880, 880], "ζ = 1/8*": [-5, -5, 16, 166, 193, 193, 216, 216, 225, 225, 320, 656, 743, 880, 880], "ζ = 1/4*": [-8, -8, 28, 166, 193, 193, 215, 215, 225, 225, 320, 654, 744, 880, 880], "ζ = 3/8*": [-9, -9, 36, 166, 193, 193, 215, 215, 225, 225, 321, 653, 744, 880, 880], "ζ = 1/2": [-9, -9, 38, 166, 193, 193, 216, 216, 225, 225, 321, 652, 744, 880, 880]}}, "density_of_states": {"bin_width_cm-1": 100, "percent_of_modes": [7, 14, 23, 16, 3, 0, 7, 8, 5, 3, 4], "percent_imaginary": 10.2}, "mean_frequency_cm-1": null, "zero_point_energy_meV_per_atom": null, "vibrational_entropy_J_per_K_mol_atoms": null, "isochoric_heat_capacity_J_per_K_mol_atoms": null}, "ground_state": {"method": "r²SCAN+rVV10", "program": "our DFT code", "energy_above_hull_meV_per_atom": 133, "magnetic_order": "none"}, "notes_on_the_results": {"notes": ["There are imaginary modes at 9 of the 10 wavevectors that were calculated. The lowest calculated mode is 216i cm⁻¹ at A. It has 100% of its kinetic energy on O, and moves the atoms mostly perpendicular to c. O moves furthest. So the crystal would distort at 0 K, unless zero-point motion prevents it. Heat can make such a structure stable, which harmonic phonons can't show.", "The sums over the modes don't count as values, since they need every mode to be real. With every imaginary mode, which is 10.2% of all, taken as a real one of the same size, the sums over the zone give a mean frequency of 370 cm⁻¹, a zero-point energy of 68.8 meV per atom, and at 298 K an entropy of 22.3 and a heat capacity of 18.8 J/(K·mol of atoms). The lowest gap in the spectrum runs from 428 to 624 cm⁻¹.", "The remaining notes are on the crystal's structure and ground state.", "At its size, the gap in r²SCAN+rVV10 is typically 20 to 40% too narrow, by our tests, and can be under half the real one."]}, "run_times": {"this_property": ["Our DFT code, r²SCAN+rVV10 single point (5 atoms, 512 k-points): 12 s on 4 vCPUs (Intel Xeon).", "Our DFT code, r²SCAN+rVV10 single point, 35 runs: from 6 s (5 atoms, 512 k-points) to 46 s (10 atoms, 256 k-points) on 16 vCPUs, summing to 12 min.", "Our DFT code, r²SCAN DFPT permittivity and Born charges with their ground state (5 atoms, 150 k-points, further k-points of its own for the field's response): 51 s on 4 vCPUs (Intel Xeon).", "phonopy, phonon spectrum and thermal properties from given force constants (5 atoms): 2 s on 4 vCPUs (AMD EPYC).", "phonopy, phonon density of states from given force constants (5 atoms): 2 s on 4 vCPUs (AMD EPYC).", "phonopy, phonon dispersion from given force constants (5 atoms): 2 s on 4 vCPUs (AMD EPYC).", "Together these used 3.2 vCPU-hours."]}}